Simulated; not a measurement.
{"formula": "Ag4CdGe2S7", "space_group": "Cc", "property": "surface energy and band edges", "of": {"face": "(1 0 -1)", "terminations": ["half a plane of Ag, with S at 0.41 Å beneath it as cut", "half a plane of Ag, with S at 0.62 Å beneath it as cut"]}, "method": {"name": "r²SCAN on a slab, with HSE06 for the band edges that are marked so", "program": "dft", "known_error": "We haven't tested such a face's values against measurement."}, "notes": ["The cut leaves half of one plane on each side, and a face that ends in a whole plane can have very different values.", "The cut breaks 7.3 Ag–S (2.48 to 2.70 Å), 1.5 Cd–S (2.57 Å) and 1.5 Ge–S (2.23 Å) bonds per nm², for the two new faces together.", "The slab's two sides differ, so its energy and stress are their means, and any pair of numbers is in the order of the terminations.", "The slab is bare and stoichiometric. A learned potential (PET-OMat) chose its cut and starting positions, from which r²SCAN relaxed it, with its middle held. A reconstruction may have been missed.", "The remaining notes are on the crystal's structure and ground state.", "r²SCAN puts Cu's and Ag's filled d levels too high, so such a compound's gap is typically 0.6 to 1.1 eV too narrow, and can close."], "caution": "Some of these results are doubtful; see the notes after them.", "structure": {"cell": {"a": 17.568, "b": 6.834, "c": 10.588, "beta": 93.36}, "sites": [["Ag", "4a", 0, 0.1178, 0], ["Ag", "4a", 0.0683, 0.2998, 0.3547], ["Ag", "4a", 0.2182, 0.3148, 0.0744], ["Ag", "4a", 0.2752, 0.1703, 0.4543], ["Cd", "4a", 0.4275, 0.1697, 0.1657], ["Ge", "4a", 0.138, 0.1799, 0.711], ["Ge", "4a", 0.349, 0.3279, 0.7849], ["S", "4a", 0.046, 0.3245, 0.8143], ["S", "4a", 0.1098, 0.1252, 0.1656], ["S", "4a", 0.1636, 0.3421, 0.5412], ["S", "4a", 0.2445, 0.1722, 0.8571], ["S", "4a", 0.3185, 0.3591, 0.2557], ["S", "4a", 0.3895, 0.1852, 0.6127], ["S", "4a", 0.4398, 0.2917, 0.9379]], "relaxed_in": "r²SCAN", "starting_structure": "a calculated one from the Materials Project", "slab": {"atoms": 140, "thickness_A": 23.2, "surface_cell": {"a": 6.83, "b": 19.97, "gamma": 90.0}}}, "values": {"mean_surface_energy_J_per_m2": 0.44, "ionisation_energy_eV": null, "electron_affinity_eV": null, "mean_tensile_surface_stress_averaged_over_directions_N_per_m": 0.0, "outer_atoms_move_out_from_slab_middle_A": [{"Ag": -0.67}, {"Ag": -0.86}]}, "ground_state": {"method": "r²SCAN", "program": "dft", "energy_above_hull_meV_per_atom": 4, "magnetic_order": "none"}, "notes_on_the_results": {"notes": ["Once relaxed, the slab seems to have an electric field inside, which tilts its levels from one face to the other. So its levels are unreliable, and aren't given as values.", "Relaxing moves Ag atoms by up to 1.3 Å, so the values are of a face that has rearranged, and may no longer end as it was cut.", "The slab has a gap of at most 0.2 eV, because its faces have states of their own or charge passes between them. Moments or a larger reconstruction could widen the gap and lower the energy.", "Another cut of this face, which the learned potential puts about as low or lower, wasn't calculated to the end or failed a check."]}, "run_times": {"this_property": ["The learned potential PET-OMat, first guess at the structure, which DFT may not use (28 atoms): 10 s on 4 vCPUs (AMD EPYC).", "The learned potential PET-OMat, screening and relaxations of candidate slabs, 7 runs: from 94 s (at most 128 atoms, 1 face) to 12 min (at most 128 atoms, 17 faces) on 16 vCPUs, summing to 29 min.", "r²SCAN single point, 37 runs: from 17 s (28 atoms, 36 k-points) to 15 min (168 atoms, 18 k-points, cell with vacuum) on 16 vCPUs (AMD EPYC), summing to 2.3 h.", "r²SCAN single point, 4 runs (28 atoms): from 32 s (18 k-points) to 46 s (24 k-points) on 4 vCPUs (AMD EPYC), summing to 2.8 min.", "r²SCAN relaxation in a fixed cell, 3 runs (cell with vacuum): from 2.0 min (84 atoms, 3 k-points, 9 steps) to 10 min (140 atoms, 12 k-points, 6 steps) on 16 vCPUs (AMD EPYC), summing to 23 min.", "r²SCAN single point with band energies, 2 runs: 20 s (28 atoms, 30 k-points, bands at 1 k-point) and 15 min (140 atoms, 24 k-points, bands at 11 k-points, cell with vacuum) on 16 vCPUs (AMD EPYC).", "r²SCAN single point with band energies (28 atoms, 15 k-points, bands at 1 k-point): 30 s on 4 vCPUs (AMD EPYC).", "HSE06 single point with band energies (28 atoms, 30 k-points, bands at 2 k-points): 93 s on 32 vCPUs (AMD EPYC).", "HSE06 single point (84 atoms, 6 k-points, cell with vacuum): 2.3 h on 32 vCPUs (Intel Xeon).", "Together these used 128 vCPU-hours.", "These runs were for 11 cuts of its faces together."]}}